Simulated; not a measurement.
{"formula": "Sr4Fe4O11", "space_group": "Cmmm", "property": "refractive index and optical absorption", "method": {"name": "r²SCAN+U by independent particles, moved to HSE06's gap, without excitons, local fields, phonons or spin–orbit coupling", "program": "dft", "known_error": "We have no test on magnets, and in our tests on 54 other crystals with direct gaps over 1.2 eV, it missed the refractive index measured below the gap by 3% on average."}, "notes": ["In a magnet one shift for all transitions is crude, and those within an ion's own shell, which colour many such crystals, are missing.", "The onsets share the error of HSE06's gap. In our tests on 44 magnetic insulators of 3d metals, HSE06 missed the measured gap, mostly an edge of absorption, by 0.7 eV on average, and was usually too wide.", "The remaining notes are on the crystal's structure and ground state.", "In our tests on oxides, the gap in r²SCAN with a U missed measured ones by 0.5 eV on average, and was about as often too wide as too narrow.", "r²SCAN+U can choose the wrong magnetic order, or give one to a crystal that really has none."], "values": {"refractive_index_at_long_wavelengths": 2.58, "electronic_permittivity": 6.7, "refractive_index_at_589_nm": 3.72, "refractive_index_at_589_nm_by_polarisation": {"along a": 2.55, "along b": 4.44, "along c": 4.19}, "birefringence_at_long_wavelengths": 0.466, "birefringence_at_589_nm": 1.888, "abbe_number": null, "onset_of_direct_absorption_at_1_per_μm_eV": 1.89, "onset_above_band_gap_eV": 0.25, "onset_of_direct_absorption_at_10_per_μm_eV": 2.13, "direct_absorption_at_589_nm_per_μm": 7.5, "efficiency_of_an_ideal_solar_cell_0.5_μm_thick_by_direct_absorption_percent": 21.1}, "structure": {"cell": {"a": 7.689, "b": 10.996, "c": 5.48}, "sites": [["Sr", "2a", 0, 0, 0], ["Sr", "2b", 0.5, 0, 0], ["Sr", "4j", 0, 0.2589, 0.5], ["Fe", "4e", 0.25, 0.25, 0], ["Fe", "4h", 0.2529, 0, 0.5], ["O", "2c", 0.5, 0, 0.5], ["O", "4i", 0, 0.271, 0], ["O", "16r", 0.2237, 0.1196, 0.2628]], "relaxed_in": "r²SCAN+U (U = 2.5 eV on Fe)", "starting_structure": "a measured one from the Crystallography Open Database"}, "ground_state": {"method": "r²SCAN+U", "program": "dft", "energy_above_hull_meV_per_atom": 0, "magnetic_order": "antiferromagnetic"}, "notes_on_the_results": {"notes": ["Every transition is moved up by 0.86 eV, which makes the least direct gap 1.87 eV, as in HSE06. The band gap in HSE06 is 1.64 eV, and without phonons nothing is absorbed between the two.", "The transition across r²SCAN+U's least direct gap is weak: its Kane energy 2|p|²/m is 0.85 eV, as a mean over polarisations (0.00 along a, 2.5 along b and 0.00 along c). The first transition at that point whose mean Kane energy is 1 eV or more lies 0.29 eV higher.", "Some polarisation reaches 1 per μm at 1.87 eV, and at 2.16 eV all of them do, a spread of 0.29 eV. By axis, it is first reached at 2.16 eV along a, 1.87 eV along b and 1.88 eV along c.", "Up to 9 eV, the mean ε₂, smoothed, has peaks of 11 at 2.4 eV, 8.0 at 4.2 eV and 2.3 at 6.9 eV.", "Light of 589 nm lies above the direct gap, so the index there is the real part of a complex one, which we haven't tested and which can change fast with the wavelength. The mean index doesn't rise from 656 nm to 486, where it is 3.29 and 2.06, so it has no Abbe number.", "The mean indices, the absorption, its onsets and the efficiency are from n and k averaged over the three principal polarisations, whose permittivities are the eigenvalues of the complex tensor. The electronic permittivity is the mean of those eigenvalues in the static limit, and so needn't be the mean index squared. At 589 nm the three polarisations have indices of 2.55, 4.19 and 4.44, and coefficients 4πk/λ of 0.53, 10 and 12 per μm. Where the polarisations differ much, a real film or powder can be far from their mean, depending on its grains' size and orientation.", "Sunlight (AM1.5G) offers 24.4 mA/cm² above the band gap of 1.64 eV, of which a film 500 nm thick on a mirror, with no reflection at its front, absorbs 17.2. With only the radiative loss of a perfect absorber with that gap, a film's efficiency would be 21.1%."]}, "run_times": {"this_property": ["HSE06 single point with band energies (38 atoms, 16 k-points, bands at 2 k-points, spin-polarised): 11 min on 16 vCPUs (Intel Xeon).", "r²SCAN+U single point with independent-particle optics, 2 runs (38 atoms, 96 k-points, spin-polarised): 88 s (1 k-point for the optics, 128 empty bands) and 41 min (184 empty bands) on 16 vCPUs (AMD EPYC).", "Together these used 14 vCPU-hours."]}}